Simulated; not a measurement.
{"formula": "KIn5S8", "space_group": "C2/m", "property": "band gap", "method": {"name": "HSE06, without phonons or spin–orbit coupling, but for the values that name the coupling", "program": "dft", "known_error": "In our tests on 150 semiconductors to which it gave 1 to 4 eV, HSE06 missed the measured gap by 0.3 eV on average, and was up to about 1 eV too narrow in ionic ones."}, "notes": ["HSE06's band edges were sought on its k-mesh, at points where the ground state's bands lie at or near their edges, and where its own levels pointed to a narrower gap. So a place that symmetry doesn't fix is usually taken from those bands, and is only rough.", "Coordinates of k are in the reciprocal axes of the conventional cell."], "structure": {"cell": {"a": 19.099, "b": 3.878, "c": 9.316, "beta": 103.46}, "sites": [["K", "2a", 0, 0, 0], ["In", "2d", 0, 0.5, 0.5], ["In", "4i", 0.145, 0, 0.4091], ["In", "4i", 0.2129, 0, 0.8379], ["S", "4i", 0.0857, 0, 0.6241], ["S", "4i", 0.2618, 0, 0.3454], ["S", "4i", 0.3355, 0, 0.0251], ["S", "4i", 0.4315, 0, 0.7159]], "relaxed_in": "r²SCAN", "starting_structure": "a calculated one from the Materials Project"}, "values": {"band_gap_eV": 2.33, "gap_type": "indirect", "valence_top_at": "near k = (1, 0.21, 0)", "conduction_bottom_at": "Γ", "least_direct_gap_eV": 2.4, "least_direct_gap_at": "Γ", "band_gap_with_spin_orbit_eV": 2.33}, "ground_state": {"method": "r²SCAN", "program": "dft", "energy_above_hull_meV_per_atom": 0, "band_gap_eV": 1.92, "magnetic_order": "none"}, "notes_on_the_results": {"notes": ["Spin–orbit coupling doesn't change the gap in r²SCAN on this structure, and so is taken not to change HSE06's."]}, "run_times": {"this_property": ["HSE06 single point with band energies (14 atoms, 36 k-points, bands at 5 k-points): 25 s on 16 vCPUs (AMD EPYC).", "r²SCAN+SOC single point with band energies (14 atoms, 36 k-points, with a search for the band edges over many further k-points): 13 s on 16 vCPUs (AMD EPYC).", "Together these used 10 vCPU-minutes.", "Of these, the runs added for a study of the band edges with spin–orbit coupling (methods run: r²SCAN+SOC) used 3.5 vCPU-minutes.", "A calculation may also rest on runs that weren't added for it."]}}